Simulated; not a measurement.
{"formula": "AgSb", "space_group": "C2/m", "property": "Mössbauer parameters", "of": {"nucleus": "121Sb"}, "method": {"name": "r²SCAN", "program": "dft", "known_error": "In our tests its isomer shifts missed 16 measured ones by 0.5 mm/s on average, and its quadrupole couplings missed 83 measured ones of various elements, three of them Sb's, by 10% in the median."}, "notes": ["The parameters are for atoms at rest. Velocities are for the γ ray of 37.13 keV. The coupling is eQVzz, for the ground level's tabulated quadrupole moment Q of −543 mb (Stone, IAEA, INDC(NDS)-0833, 2021).", "The isomer shift is against InSb, from the density at the nucleus by a straight line that is fitted to the measured shifts of 16 sites. In our tests that line put InSb itself at +0.47 mm/s, and not at zero. How well it ranks similar crystals hasn't been tested.", "Spin–orbit coupling is left out, which can move the gradients at and beside Sb. In our tests it moved some heavy elements' by next to nothing, and Bi's in Bi₂Se₃ by over half."], "values": {"sites": {"Sb": {"isomer_shift_mm_per_s": -2.06, "quadrupole_coupling_mm_per_s": 5.84, "Vzz_1e21_V_per_m2": -13.3, "asymmetry": 0.23, "Vzz_axis": "along c"}}}, "structure": {"cell": {"a": 13.173, "b": 3.266, "c": 4.656, "beta": 103.4}, "sites": [["Ag", "4i", 0.1638, 0, 0.0642], ["Sb", "4i", 0.3874, 0, 0.4696]], "relaxed_in": "r²SCAN", "starting_structure": "a calculated one from the Alexandria database"}, "ground_state": {"method": "r²SCAN", "program": "dft", "energy_above_hull_meV_per_atom": 111, "magnetic_order": "none"}, "notes_on_the_results": {"notes": ["By Löwdin's projections, Sb's valence shell holds 1.80 s and 3.54 p electrons, of which the p orbital along the axis of Vzz holds 1.37 electrons, and the two across it 1.09 each on average. These counts move charge from anions to cations, so they compare only between sites with like neighbours, and to about 0.03 electron. In our tests such counts followed large changes of a gradient, but not always those of about 10%. In a few test crystals an s electron was worth about −19 mm/s of shift, and a p electron +1."]}, "run_times": {"this_property": ["r²SCAN single point with electric field gradients, 2 runs (4 atoms): 23 s (4,200 k-points) and 63 s (11,172 k-points) on 16 vCPUs (Intel Xeon).", "r²SCAN single point (4 atoms, 2,304 k-points): 20 s on 16 vCPUs (Intel Xeon).", "Together these used 28 vCPU-minutes."]}}